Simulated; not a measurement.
{"formula": "CrV5(PO4)6", "space_group": "P1", "property": "Bader charges", "method": {"name": "r²SCAN+U (U = 1 eV on Cr and 1 eV on V), with Bader's analysis of the density", "program": "our DFT code", "known_error": "In our tests on over 100 crystals, our DFT code's and VASP's mean charges of an element differed by 0.01 e in the median, and by about 0.3 e at most, in perchlorates, where our DFT code's match a calculation with all the electrons."}, "notes": ["Sites are numbered by element in the order of the structure's list, and are given only where an element's atoms differ by 0.05 e or more.", "A Bader charge is not an oxidation state: in a salt it's usually smaller, and in an alloy it also counts how the atoms share the space.", "Our own script averages the atoms' charges, and gives any maximum of the density on a bond between two like atoms of a non-metal or metalloid to those atoms.", "The remaining notes are on the crystal's structure and ground state.", "In our tests on oxides, the gap in r²SCAN with a U missed measured ones by 0.5 eV on average, and was about as often too wide as too narrow.", "r²SCAN+U can choose the wrong magnetic order, or give one to a crystal that really has none.", "With a U, an order of the d orbitals can distort a crystal far more than it really does."], "caution": "The crystal's structure or ground state is in some doubt; see the notes after the results.", "values": {"mean_charges_e": {"Cr": 2.0, "V": 2.06, "P": 3.9, "O": -1.49}, "charges_of_unlike_sites_e": {"O1": -1.5, "O2": -1.46, "O3": -1.47, "O4": -1.5, "O5": -1.5, "O6": -1.48, "O7": -1.48, "O8": -1.52, "O9": -1.51, "O10": -1.48, "O11": -1.48, "O12": -1.49, "O13": -1.5, "O14": -1.47, "O15": -1.47, "O16": -1.5, "O17": -1.49, "O18": -1.47, "O19": -1.49, "O20": -1.5, "O21": -1.52, "O22": -1.47, "O23": -1.48, "O24": -1.49}, "mean_basin_volumes_Å3": {"Cr": 7.6, "V": 8.3, "P": 2.8, "O": 14.8}}, "structure": {"cell": {"a": 8.265, "b": 8.365, "c": 8.374, "alpha": 61.35, "beta": 61.89, "gamma": 61.99}, "sites": [["Cr", "1a", 0, 0, 0], ["V", "1a", 0.216, 0.2179, 0.2186], ["V", "1a", 0.3589, 0.3593, 0.3588], ["V", "1a", 0.5031, 0.4996, 0.4993], ["V", "1a", 0.7154, 0.7188, 0.7183], ["V", "1a", 0.8577, 0.8574, 0.8603], ["P", "1a", 0.1097, 0.4016, 0.815], ["P", "1a", 0.3122, 0.9021, 0.6105], ["P", "1a", 0.4018, 0.8171, 0.1106], ["P", "1a", 0.6104, 0.3126, 0.9035], ["P", "1a", 0.814, 0.1076, 0.3983], ["P", "1a", 0.9057, 0.6114, 0.3155], ["O", "1a", 0.0374, 0.2471, 0.8551], ["O", "1a", 0.1055, 0.92, 0.7659], ["O", "1a", 0.1118, 0.4565, 0.3], ["O", "1a", 0.183, 0.3628, 0.9685], ["O", "1a", 0.2482, 0.855, 0.0373], ["O", "1a", 0.2639, 0.4205, 0.6105], ["O", "1a", 0.2971, 0.1063, 0.4551], ["O", "1a", 0.3513, 0.7481, 0.5419], ["O", "1a", 0.3623, 0.9677, 0.1839], ["O", "1a", 0.4215, 0.6109, 0.2638], ["O", "1a", 0.455, 0.2968, 0.1068], ["O", "1a", 0.4652, 0.8628, 0.6863], ["O", "1a", 0.5399, 0.3504, 0.7483], ["O", "1a", 0.6075, 0.2612, 0.4159], ["O", "1a", 0.609, 0.8023, 0.9555], ["O", "1a", 0.6825, 0.468, 0.8625], ["O", "1a", 0.7528, 0.5346, 0.3549], ["O", "1a", 0.7644, 0.1078, 0.9223], ["O", "1a", 0.7995, 0.953, 0.6027], ["O", "1a", 0.8541, 0.038, 0.2443], ["O", "1a", 0.8642, 0.6823, 0.4684], ["O", "1a", 0.9218, 0.7649, 0.1106], ["O", "1a", 0.9544, 0.6059, 0.7992], ["O", "1a", 0.9657, 0.1856, 0.3588]], "relaxed_in": "r²SCAN+U (U = 1 eV on Cr and 1 eV on V)", "starting_structure": "a calculated one from the Alexandria database"}, "ground_state": {"method": "r²SCAN+U", "program": "our DFT code", "energy_above_hull_meV_per_atom": 51, "magnetic_order": "ferrimagnetic", "kind_of_order_is_decided_in_this_method": false}, "notes_on_the_results": {"notes": ["The remaining notes are on the crystal's structure and ground state.", "The crystal's relaxation began in space group R3 with 36 atoms in the primitive cell, and didn't keep that symmetry.", "The magnetic order is undecided, since the lowest states are too close to rank with confidence.", "Against the structure on which the magnetic orders were first compared, the lowest one's relaxation strains the crystal by up to 1.1% and shifts atoms by up to 0.04 Å."]}, "run_times": {"this_property": ["Our DFT code, r²SCAN+U single point with Bader charges (36 atoms, 120 k-points, spin-polarised): 4.5 min on 16 vCPUs (AMD EPYC)."]}}